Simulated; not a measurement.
{"formula": "ZrTiIn2", "space_group": "P4/mmm", "property": "magnetic ground state among collinear orders", "method": {"name": "r²SCAN", "program": "dft", "known_error": "On metals with no moment on V to Ni or in an f shell in our tests, it told rightly whether a magnet has a net moment or is an antiferromagnet in 4 of 7, gave moments to 7 of 18 that have no magnetic order, and made weak magnets' moments several times too large. Its competing phases and elements may have used any of our builds. Put on one zero, their energies agreed within 0.13 meV per atom in nine of ten, but about one magnetic run in fifty ended in another state."}, "notes": ["The moments are spins alone, and a site's is that within a sphere whose radius is about 0.4 of its atom's shortest bond.", "The polarisation is averaged over about 0.1 eV.", "r²SCAN can give a metal moments that are too large, or that the real one lacks, and can choose the wrong order."], "caution": "Some of these results are doubtful; see the notes after them.", "structure": {"cell": {"a": 3.059, "c": 8.835}, "sites": [["Zr", "1a", 0, 0, 0], ["Ti", "1b", 0, 0, 0.5], ["In", "2h", 0.5, 0.5, 0.2604]], "relaxed_in": "r²SCAN", "starting_structure": "a calculated one from the Alexandria database"}, "values": {"magnetic_order": "ferromagnetic", "kind_of_order_is_decided_in_this_method": false, "net_moment_μB_per_formula_unit": 1.01, "magnetisation_T": 0.14, "site_moments_μB": {"Zr": -0.1, "Ti": 1.03}, "spin_polarisation_at_fermi_level_percent": 16, "list_of_orders": [{"order": "spins opposed in half of the Ti–Ti pairs at 3.07 Å, half at 4.34 Å and none at 8.78 Å (0.8 μB on Ti)", "energy_meV_per_magnetic_atom": -2.1}, {"order": "spins opposed in half of the Ti–Ti pairs at 3.07 Å, all at 4.34 Å and none at 8.78 Å", "energy_meV_per_magnetic_atom": -1.3}, {"order": "parallel spins", "energy_meV_per_magnetic_atom": 0}, {"order": "spins opposed in all of the Ti–Ti pairs at 3.07 Å, none at 4.34 Å and none at 8.78 Å (0.7 μB on Ti)", "energy_meV_per_magnetic_atom": 5.0}]}, "ground_state": {"method": "r²SCAN", "program": "dft", "energy_above_hull_meV_per_atom": 26}, "notes_on_the_results": {"notes": ["By their coarse meshes of k-points, the list's energies can be several meV off.", "The crystal lies 26 meV per atom above another structure of this formula, one from Alexandria in space group P4/mmm too but with its atoms arranged differently.", "The magnetic order is undecided, since the lowest states are too close to rank with confidence. One of them has opposed spins and no net moment, and the values are for another.", "This is the lowest state found from nine collinear starts. The list's distances and energies, per Ti, are from rougher runs with fewer k-points, on the structure relaxed from parallel spins. With the two compared states relaxed and with the full k-points, the best other state (spins opposed in half of the pairs at 3.07 Å, all at 4.34 Å and none at 8.78 Å) lies 1.0 meV per Ti higher. The list leaves out further states, from +6.3 up.", "By our own fit to the orders' energies, the couplings compete. So a non-collinear order, which this search leaves out, is likely to be lower."]}}